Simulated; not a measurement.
{"formula": "Pd8SnAs2", "space_group": "C2/m", "property": "plasma frequency and Fermi velocity", "method": {"name": "r²SCAN", "program": "The DFT code and BoltzTraP2 26.3.1", "known_error": "In our tests on 28 metals, its plasma frequencies missed the measured ones by 13% in the median and were mostly too high, most of all in the magnets Fe and FeSn, at 1.7 and 2.6 times the measured."}, "notes": ["BoltzTraP2 interpolated the bands from 2575 irreducible k-points. The sums over the Fermi surface are at 300 K, without spin–orbit coupling. The plasma frequency is Drude's, unscreened. All electrons are taken to have one mean free path λ, which isn't calculated. Correlations that make electrons heavier are left out."], "caution": "The crystal's structure or ground state is in some doubt; see the notes after the results.", "values": {"plasma_frequency_eV": 4.29, "rms_fermi_velocity_1e5_m_per_s": 5.16, "resistivity_times_mean_free_path_1e-16_ohm_m2": 14.6, "lowest_plasma_frequency_eV": 3.87, "highest_plasma_frequency_eV": 4.59, "resistivity_times_mean_free_path_along_best_axis_1e-16_ohm_m2": 13.6, "resistivity_times_mean_free_path_along_worst_axis_1e-16_ohm_m2": 17.1}, "structure": {"cell": {"a": 7.48, "b": 11.078, "c": 4.465, "beta": 106.53}, "sites": [["Pd", "4g", 0, 0.2399, 0], ["Pd", "4i", 0.3753, 0, 0.1705], ["Pd", "8j", 0.1946, 0.127, 0.5928], ["Sn", "2a", 0, 0, 0], ["As", "4h", 0, 0.3231, 0.5]], "relaxed_in": "r²SCAN", "starting_structure": "a calculated one from the Alexandria database"}, "ground_state": {"method": "r²SCAN", "program": "dft", "energy_above_hull_meV_per_atom": 40, "magnetic_order": "none"}, "notes_on_the_results": {"notes": ["The plasma frequency is 4.59 eV along b, 4.37 at 7° from [10−1] and 3.87 at 22° from [101], with a root mean square of 4.29. On their own k-mesh, these sums have 0.43 states per eV and atom at the Fermi level.", "The resistivity times λ is 13.6 × 10⁻¹⁶ Ω m² along b, 13.8 at 4° from [10−1] and 17.1 at 26° from [101], with a harmonic mean of 14.6.", "The remaining notes are on the crystal's structure and ground state.", "Another structure of this formula, one from Alexandria in space group P-1, lies 20 meV per atom below the crystal."]}, "run_times": {"this_property": ["r²SCAN single point with band energies, 9 runs (11 atoms, 288 k-points): from 26 s (bands at 128 k-points) to 46 s (bands at 320 k-points) on 16 vCPUs, summing to 5.6 min.", "BoltzTraP2, band interpolation and Boltzmann transport, 4 runs (11 atoms, 6 bands): from 5 s (128 irreducible k-points) to 45 s (2,575 irreducible k-points) on 4 vCPUs (AMD EPYC), summing to 65 s.", "Together these used 93 vCPU-minutes."]}}